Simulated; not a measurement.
{"formula": "SrYAuTe3", "space_group": "P2_1/m", "property": "spin–orbit splittings at the band edges", "method": {"name": "r²SCAN with spin–orbit coupling", "program": "dft", "known_error": "In our tests on 11 semiconductors with no atom heavier than tellurium, r²SCAN's split-off energies were typically 5% under the measured ones (in Carrier and Wei, arXiv:cond-mat/0403409), while its gaps are usually too narrow, and its spin splittings have had only one test against measurement (Sakano et al., arXiv:1205.3005)."}, "notes": ["The bands, and so the gap, were made self-consistent with spin–orbit coupling, with no atom moved.", "The crystal has an inversion, which with time reversal keeps every level twofold, so no band's spins are split.", "Coordinates of k are in the reciprocal axes of the conventional cell.", "The remaining notes are on the crystal's structure and ground state.", "Without spin–orbit coupling, a narrow gap in r²SCAN+rVV10 of a compound of Sb, Te, Hg or Tl can be too wide as well as too narrow.", "With spin–orbit coupling a gap in r²SCAN+rVV10 is usually too narrow, so it needn't be nearer the real one than the gap without."], "structure": {"cell": {"a": 8.578, "b": 4.353, "c": 10.217, "beta": 104.07}, "sites": [["Sr", "2e", 0.2099, 0.25, 0.2756], ["Y", "2e", 0.6832, 0.25, 0.1679], ["Au", "2e", 0.0859, 0.25, 0.5896], ["Te", "2e", 0.076, 0.25, 0.8595], ["Te", "2e", 0.5748, 0.25, 0.8529], ["Te", "2e", 0.7264, 0.25, 0.4704]], "relaxed_in": "r²SCAN+rVV10", "starting_structure": "a calculated one from the Alexandria database"}, "values": {"r²SCAN_gap_without_the_coupling_eV": 0.59, "r²SCAN_gap_with_the_coupling_eV": 0.49, "valence_top_at": "Γ", "conduction_bottom_at": "zone-boundary point k = (0, 0, 0.5)", "valence_spin_splitting_meV": 0, "valence_spin_splitting_coefficient_α_eV_Å": 0, "conduction_spin_splitting_meV": 0, "conduction_spin_splitting_coefficient_α_eV_Å": 0}, "ground_state": {"method": "r²SCAN+rVV10", "program": "dft", "energy_above_hull_meV_per_atom": 13, "magnetic_order": "none"}, "notes_on_the_results": {"notes": ["Without the coupling, neither edge is a threefold level that lies clear of the other bands, so no split-off energy is given."]}, "run_times": {"this_property": ["r²SCAN single point, 2 runs (12 atoms): 13 s (30 k-points) and 22 s (100 k-points) on 4 vCPUs (AMD EPYC).", "r²SCAN single point with band energies, 2 runs (12 atoms, 60 k-points): 14 s (bands at 30 k-points) and 19 s (bands at 119 k-points) on 16 vCPUs (AMD EPYC).", "r²SCAN+SOC single point with band energies (12 atoms, 48 k-points, with a search for the band edges over many further k-points): 28 s on 16 vCPUs (AMD EPYC).", "Together these used 19 vCPU-minutes."]}}